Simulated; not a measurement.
{"formula": "YMg2Au8", "space_group": "C2/m", "property": "orbital make-up of the electronic states", "method": {"name": "r²SCAN, with Löwdin's projections of the states", "program": "our DFT code", "known_error": "In our tests on 61 crystals, our DFT code and VASP agreed within 0.05 eV on a centre and 1 point on a share nine times in ten, but another choice of orbitals often changes a share by 10 to 60% of itself, and typically moves a centre by 0.1 eV, or by 0.3 for an early metal's d and 0.7 for a metal's p."}, "notes": ["Our DFT code projects the states on free atoms' orbitals, made orthogonal by Löwdin's method, and our own script averages over energy, so counts and shares are approximate.", "A shell's centre is the mean energy of the middle 80% of its filled states, over all its element's atoms, and its marks are the means around their 10% and 90% points. Its count includes its share of the bonds, so a formally empty shell has one too.", "Energies are from the Fermi level, and states are counted down to −12 eV, or −17 for Y 4d. A shell may have gaps between its marks, so its centre is a mean and needn't be a level. Weight in a distant band can pull a mark far out, and the centre too.", "Densities of states are of both spins, and are converged to about 5%, except beside narrow peaks and in dips. Those at the Fermi level are averaged over about 0.1 eV, so beside a steep edge they take in its tail.", "The d shell of Y is wide enough to take in part of the neighbours' states, so its weight in the filled states and at the Fermi level can be too high.", "These states are calculated without spin–orbit coupling, which would split Au 5d."], "caution": "Some of these results are doubtful; see the notes after them.", "values": {"filled_shells": {"Y 4d": {"electrons_per_atom": 2.3, "centre_eV": -3.39, "lower_mark_eV": -6.6, "upper_mark_eV": -0.5}, "Au 5d": {"electrons_per_atom": 9.7, "centre_eV": -4.78, "lower_mark_eV": -6.3, "upper_mark_eV": -3.1}}, "states_at_the_fermi_level_per_eV_per_atom": 0.26, "mean_states_per_eV_per_atom_in_ranges_from_the_fermi_level": {"−1.5 to 0 eV": 0.28, "−0.3 to 0 eV": 0.25, "0 to 0.3 eV": 0.27, "0 to 1.5 eV": 0.31}, "shares_at_the_fermi_level_percent": {"Y 4d": 17, "Au 5d": 15, "the rest": 68}, "states_at_the_fermi_level_per_eV_per_atom_of_its_element": {"Y 4d": 0.47, "Au 5d": 0.054}}, "structure": {"cell": {"a": 14.993, "b": 4.147, "c": 6.729, "beta": 106.31}, "sites": [["Y", "2a", 0, 0, 0], ["Mg", "4i", 0.277, 0, 0.3424], ["Au", "4i", 0.1056, 0, 0.4613], ["Au", "4i", 0.1819, 0, 0.9091], ["Au", "4i", 0.3561, 0, 0.7974], ["Au", "4i", 0.4565, 0, 0.2811]], "relaxed_in": "r²SCAN", "starting_structure": "a calculated one from the Alexandria database"}, "ground_state": {"method": "r²SCAN", "program": "our DFT code", "energy_above_hull_meV_per_atom": 29, "magnetic_order": "none"}, "notes_on_the_results": {"notes": ["Within 1.5 eV of the Fermi level the density of states, per eV and atom and averaged over about 0.1 eV, is highest (0.38) at the upper end of that range. Within 1.5 eV of the Fermi level it is lowest (0.24) at −0.30 eV.", "The rest of the states lies in shells that aren't named, such as most elements' outer s, or in no orbital, as between the atoms. At the Fermi level it is so large that the named shells are a poor description. Most metals' empty p shells aren't projected on, so their neighbours' counts and shares take in part of that weight."]}, "run_times": {"this_property": ["Our DFT code, r²SCAN single point with density of states (11 atoms, 486 k-points, 2,890-point k-mesh for the density of states): 1.7 min on 16 vCPUs (AMD EPYC)."]}}